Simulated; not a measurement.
{"material": "Sn₄As₃ on AlN(0001)", "family": "contacts to nitride semiconductors", "design": {"semiconductor": "AlN", "face": "(0001)", "contact": "Sn4As3"}, "name": "Sn₄As₃ on AlN(0001)", "semiconductor": "AlN", "semiconductor_face": "(0001)", "contact": "Sn4As3", "contact_structure": "relaxed from COD 1010003", "contact_space_group": "R-3m", "spin": "none, so any magnetic order is left out", "terminating_element": null, "segregated_element": null, "method": "Periodic cells of alternating semiconductor and contact, each with two interfaces and its own orientation of the contact, which takes the strain. The learned potential PET-MAD chose each cell's endings and arrangement. Our DFT code then relaxed all but the semiconductor's middle in r²SCAN (PAW, 480 eV). A barrier joins r²SCAN's Fermi level to the bulk's HSE06 band edges through the electrostatic potential in that middle, with spin–orbit coupling in the valence edge. It is the named face's, and the interface energy is the mean of that face's and the opposite one's. The interface energy is against the bulk semiconductor and the strained contact, whose strain energy is the learned potential's, at the chemical potentials given, which are in the middle of any range that is left free, and against the pure element for any added atoms. That with no reservoir has each cell at the potentials that favour it least, of those that the two crystals allow. A relaxation has settled once its forces are under 0.12 eV/Å and the next step promises under 0.03 eV, or once they are under 0.35 eV/Å and two steps have gained under 0.03 eV.", "check_against_measurements": {"summary": "This method failed its comparison with measurements on such contacts. Against published electron barriers of 13 contacts on GaN and AlN, it was 1.16 eV off (root mean square), though studies of n-type and p-type layers differ by more than that among themselves. Within one study, the difference between two contacts was 1.00 eV off, which is worse than the 0.42 eV of predicting none. AlGaN₂, BN, most compounds and interface energies are unchecked. That comparison came before the search was made to favour stoichiometric faces, and a rerun of most of its cases was still worse than predicting none. The calculated gaps of GaN and AlN are 3.15 and 5.61 eV, against a measured 3.43 (Liu et al., MRS Proceedings) and 6.02 (Physical Review B 82, 075208, 2010). So these values are this method's, and aren't known to be a real contact's.", "properties": {}}, "notes": ["with one cell, the barrier is that of the arrangement found, and another search could give a different one", "on this polar face the barrier is rough, as the potential's slope in the semiconductor's middle is followed in a straight line to the face", "arsenic's chemical potential is against its layers as r²SCAN relaxed them, which lie much further apart than in grey arsenic", "every interface is clean and at 0 K; the search lets the outer 3 to 4 Å of each crystal mix, which for a reactive metal can take up most or all of the contact, as that may be only 11 Å thick", "the search is short and can miss the lowest arrangement, and the barriers have no image lowering or band bending", "the k-mesh is shifted to leave out the zone's centre, so states at a band's very edge aren't sampled; a negative barrier means that the Fermi level lies in the band, and its size is rough", "VASP supplied the band edges' small steps from the k-mesh to the true extrema, and the spin–orbit shift", "in choosing the cells, any more or less N than a stoichiometric face has was priced at whichever end of the semiconductor's range of chemical potentials favours it least", "the search could add or remove outer atoms, so the element that meets the contact needn't be the one that usually ends this face"], "electron_barrier_eV": 2.15, "hole_barrier_eV": 3.46, "hse06_band_gap_eV": 5.61, "interface_energy_J_per_m2": 1.53, "interface_energy_with_no_reservoir_J_per_m2": 1.53, "values_are": "means over the cells", "cells_without_a_result": 0, "barrier_standard_error_eV": 0.27, "barrier_standard_error_is": "from the 0.27 eV by which such a contact's cells usually scatter", "chemical_potentials_against_the_elements_eV": {"Al": -1.63, "N": -1.63, "Sn": -0.11, "As": -0.14}, "cells": [{"contact_face": "(0001)", "contact_strains_percent": [-0.1, -0.1], "area_angstrom2": 58.5, "formula": "Al63As22N63Sn29", "electron_barrier_eV": 2.15, "hole_barrier_eV": 3.46, "interface_energy_J_per_m2": 1.53, "rough_electron_barrier_at_the_opposite_face_eV": 2.63, "k_mesh": [4, 4, 1], "largest_force_eV_per_angstrom": 0.029, "relaxation_settled": true, "thickest_mixed_layer_angstrom": 0.0, "contact_atoms": 51, "contact_atoms_over_3.6_angstrom_from_the_semiconductors": 40, "structure_from_the_learned_potential": {"lattice_angstrom": [[-1.553, 8.069, 0.0], [-6.212, -5.38, 0.0], [1.69, 3.332, 45.299]], "species": ["Sn", "Sn", "Sn", "Sn", "Sn", "As", "As", "N", "N", "N", "N", "N", "N", "N", "Al", "Al", "Al", "Al", "Al", "Al", "Al", "N", "N", "N", "N", "N", "N", "N", "Al", "Al", "Al", "Al", "Al", "Al", "Al", "N", "N", "N", "N", "N", "N", "N", "Al", "Al", "Al", "Al", "Al", "Al", "Al", "N", "N", "N", "N", "N", "N", "N", "Al", "Al", "Al", "Al", "Al", "Al", "Al", "N", "N", "N", "N", "N", "N", "N", "Al", "Al", "Al", "Al", "Al", "Al", "Al", "N", "N", "N", "N", "N", "N", "N", "Al", "Al", "Al", "Al", "Al", "Al", "Al", "N", "N", "N", "N", "N", "N", "N", "Al", "Al", "Al", "Al", "Al", "Al", "Al", "N", "N", "N", "N", "N", "N", "N", "Al", "Al", "Al", "Al", "Al", "Al", "Al", "N", "N", "N", "N", "N", "N", "N", "Al", "Al", "Al", "Al", "Al", "Al", "Al", "As", "As", "As", "As", "Sn", "Sn", "Sn", "Sn", "As", "As", "As", "As", "Sn", "Sn", "Sn", "Sn", "Sn", "Sn", "Sn", "Sn", "As", "As", "As", "As", "Sn", "Sn", "Sn", "Sn", "As", "As", "As", "As", "Sn", "Sn", "Sn", "Sn", "As", "As", "As", "As", "Sn", "Sn", "Sn", "Sn"], "cartesian_positions_angstrom": [[-6.036, -0.138, -12.527], [-1.604, 2.629, -12.496], [-3.296, 5.53, -12.511], [-6.182, -5.324, -12.486], [-4.665, 2.7, -12.469], [-4.673, -2.753, -12.183], [-3.093, 0.077, -12.184], [-6.201, -0.014, -10.276], [-1.557, 2.688, -10.262], [-7.764, 2.687, -10.259], [-4.658, -2.703, -10.252], [-3.105, 0.002, -10.251], [-4.66, 2.687, -10.252], [-3.119, 5.389, -10.257], [-1.556, 4.489, -9.692], [-6.212, 1.781, -9.679], [-6.237, -3.602, -9.658], [-3.106, 1.818, -9.654], [-4.675, -0.893, -9.654], [-1.532, -0.909, -9.654], [-4.637, 4.469, -9.651], [-1.555, 4.483, -7.79], [-6.213, 1.787, -7.784], [-4.653, -0.902, -7.779], [-6.209, -3.584, -7.777], [-3.107, 1.79, -7.773], [-1.555, -0.891, -7.773], [-4.662, 4.481, -7.771], [-6.216, -0.002, -7.173], [-1.553, 2.694, -7.17], [-3.104, 5.379, -7.171], [-7.761, 2.689, -7.168], [-4.664, 2.685, -7.167], [-4.658, -2.693, -7.157], [-3.105, -0.0, -7.157], [-4.659, -2.69, -5.274], [-6.211, -0.002, -5.282], [-3.107, -0.001, -5.274], [-4.66, 2.688, -5.279], [0.0, -0.0, -5.279], [-1.553, 2.69, -5.281], [-3.106, 5.379, -5.28], [-6.213, -3.587, -4.673], [-1.553, 4.483, -4.675], [-4.66, -0.897, -4.672], [-6.212, 1.792, -4.675], [-1.552, -0.898, -4.674], [-3.106, 1.794, -4.674], [-4.658, 4.482, -4.674], [-6.212, -3.586, -2.781], [-1.553, 4.483, -2.781], [-4.659, -0.897, -2.781], [-6.212, 1.793, -2.781], [-1.553, -0.897, -2.781], [-3.106, 1.793, -2.781], [-4.659, 4.483, -2.781], [-4.659, -2.69, -2.193], [-6.212, 0.0, -2.193], [-3.106, 0.0, -2.193], [-4.659, 2.69, -2.193], [0.0, 0.0, -2.193], [-1.553, 2.69, -2.193], [-3.106, 5.38, -2.193], [-4.659, -2.69, -0.294], [-6.212, 0.0, -0.294], [-3.106, 0.0, -0.294], [-4.659, 2.69, -0.294], [0.0, 0.0, -0.294], [-1.553, 2.69, -0.294], [-3.106, 5.38, -0.294], [-6.212, -3.586, 0.294], [-1.553, 4.483, 0.294], [-4.659, -0.897, 0.294], [-6.212, 1.793, 0.294], [-1.553, -0.897, 0.294], [-3.106, 1.793, 0.294], [-4.659, 4.483, 0.294], [-6.212, -3.586, 2.193], [-1.553, 4.483, 2.193], [-4.659, -0.897, 2.193], [-6.212, 1.793, 2.193], [-1.553, -0.897, 2.193], [-3.106, 1.793, 2.193], [-4.659, 4.483, 2.193], [-4.659, -2.69, 2.781], [-6.212, 0.0, 2.781], [-3.106, 0.0, 2.781], [-4.659, 2.69, 2.781], [0.0, 0.0, 2.781], [-1.553, 2.69, 2.781], [-3.106, 5.38, 2.781], [-4.657, -2.693, 4.694], [-6.215, 0.005, 4.692], [-3.11, 0.001, 4.694], [-4.66, 2.685, 4.692], [0.006, 0.002, 4.692], [-1.553, 2.69, 4.69], [-3.103, 5.384, 4.694], [-6.214, -3.586, 5.261], [-1.551, 4.482, 5.261], [-4.668, -0.898, 5.254], [-6.212, 1.794, 5.274], [-1.55, -0.888, 5.254], [-3.105, 1.796, 5.261], [-4.653, 4.477, 5.254], [-1.55, -0.87, 7.168], [-4.638, 4.471, 7.168], [-4.68, -0.905, 7.169], [-1.553, 4.482, 7.179], [-6.212, -3.582, 7.18], [-3.102, 1.795, 7.179], [-6.21, 1.795, 7.21], [-3.13, -0.004, 7.706], [-3.098, 5.406, 7.705], [-4.64, -2.706, 7.707], [-1.552, 2.692, 7.746], [-6.21, -5.362, 7.756], [-4.644, 2.684, 7.757], [-6.224, -0.005, 7.757], [-3.088, 5.47, 9.612], [-3.189, -0.027, 9.613], [-4.591, -2.746, 9.614], [-1.553, 2.694, 9.69], [-6.21, -5.33, 9.712], [-6.252, -0.018, 9.712], [-4.618, 2.667, 9.712], [-1.593, -0.813, 10.203], [-4.567, 4.481, 10.207], [-4.708, -0.97, 10.207], [-6.212, 1.797, 10.256], [-6.176, -3.519, 10.268], [-1.626, 4.487, 10.269], [-3.068, 1.732, 10.268], [-3.186, 4.358, 12.446], [-2.175, 0.456, 12.446], [-5.512, -2.098, 12.447], [-6.21, 1.802, 12.722], [-3.102, -1.783, 13.883], [-3.85, 2.207, 13.976], [-6.183, -4.423, 13.974], [-7.037, -0.438, 13.978], [-2.357, 6.767, 15.991], [-5.404, 4.029, 15.994], [-1.565, 2.691, 16.063], [-4.701, -0.031, 15.991], [-3.109, 4.522, 17.382], [-6.222, 1.799, 17.348], [-2.371, 0.442, 17.383], [-5.42, -2.255, 17.383], [-6.232, -4.504, 19.665], [-3.13, -1.811, 19.676], [-7.012, -0.46, 19.67], [-3.91, 2.216, 19.667], [-2.348, 6.712, 21.129], [-5.461, 4.02, 21.127], [-1.575, 2.678, 21.122], [-4.68, -0.008, 21.13], [-3.134, 4.452, 22.985], [-6.24, 1.765, 22.998], [-2.354, 0.424, 22.995], [-5.466, -2.277, 22.99], [-3.908, 2.223, 24.653], [-7.018, -0.469, 24.646], [-3.132, -1.812, 24.652], [-6.234, -4.499, 24.657], [-2.36, 6.704, 26.236], [-5.449, 4.019, 26.25], [-1.58, 2.668, 26.246], [-4.691, -0.027, 26.225], [-3.133, 4.466, 28.248], [-6.231, 1.761, 28.258], [-2.363, 0.42, 28.206], [-5.46, -2.243, 28.231], [-3.896, 2.225, 29.64], [-7.007, -0.471, 29.678], [-3.132, -1.812, 29.656], [-6.254, -4.498, 29.583]]}, "structure_relaxed_in_r2scan": {"lattice_angstrom": [[-1.553, 8.069, 0.0], [-6.212, -5.38, 0.0], [1.805, 3.209, 45.247]], "species": ["Sn", "Sn", "Sn", "Sn", "Sn", "As", "As", "N", "N", "N", "N", "N", "N", "N", "Al", "Al", "Al", "Al", "Al", "Al", "Al", "N", "N", "N", "N", "N", "N", "N", "Al", "Al", "Al", "Al", "Al", "Al", "Al", "N", "N", "N", "N", "N", "N", "N", "Al", "Al", "Al", "Al", "Al", "Al", "Al", "N", "N", "N", "N", "N", "N", "N", "Al", "Al", "Al", "Al", "Al", "Al", "Al", "N", "N", "N", "N", "N", "N", "N", "Al", "Al", "Al", "Al", "Al", "Al", "Al", "N", "N", "N", "N", "N", "N", "N", "Al", "Al", "Al", "Al", "Al", "Al", "Al", "N", "N", "N", "N", "N", "N", "N", "Al", "Al", "Al", "Al", "Al", "Al", "Al", "N", "N", "N", "N", "N", "N", "N", "Al", "Al", "Al", "Al", "Al", "Al", "Al", "N", "N", "N", "N", "N", "N", "N", "Al", "Al", "Al", "Al", "Al", "Al", "Al", "As", "As", "As", "As", "Sn", "Sn", "Sn", "Sn", "As", "As", "As", "As", "Sn", "Sn", "Sn", "Sn", "Sn", "Sn", "Sn", "Sn", "As", "As", "As", "As", "Sn", "Sn", "Sn", "Sn", "As", "As", "As", "As", "Sn", "Sn", "Sn", "Sn", "As", "As", "As", "As", "Sn", "Sn", "Sn", "Sn"], "cartesian_positions_angstrom": [[-6.081, -0.112, -12.528], [-1.597, 2.629, -12.512], [-3.214, 5.486, -12.522], [-6.159, -5.371, -12.501], [-4.667, 2.702, -12.48], [-4.681, -2.831, -12.177], [-3.098, 0.18, -12.194], [-6.204, -0.009, -10.234], [-1.551, 2.69, -10.228], [-7.765, 2.686, -10.218], [-4.656, -2.707, -10.233], [-3.108, 0.013, -10.237], [-4.663, 2.69, -10.223], [-3.115, 5.385, -10.211], [-1.553, 4.488, -9.683], [-6.214, 1.785, -9.671], [-6.238, -3.605, -9.655], [-3.106, 1.825, -9.654], [-4.675, -0.89, -9.663], [-1.534, -0.907, -9.66], [-4.634, 4.468, -9.646], [-1.553, 4.483, -7.76], [-6.212, 1.788, -7.755], [-4.65, -0.904, -7.766], [-6.207, -3.582, -7.753], [-3.107, 1.79, -7.753], [-1.558, -0.889, -7.755], [-4.664, 4.481, -7.748], [-6.212, -0.004, -7.18], [-1.552, 2.694, -7.174], [-3.104, 5.381, -7.179], [-7.762, 2.689, -7.176], [-4.663, 2.686, -7.17], [-4.657, -2.692, -7.16], [-3.105, 0.001, -7.163], [-4.659, -2.689, -5.264], [-6.21, -0.002, -5.273], [-3.107, -0.0, -5.265], [-4.659, 2.689, -5.267], [0.0, -0.0, -5.27], [-1.553, 2.689, -5.269], [-3.105, 5.38, -5.272], [-6.213, -3.588, -4.682], [-1.552, 4.483, -4.686], [-4.66, -0.896, -4.68], [-6.212, 1.791, -4.685], [-1.552, -0.897, -4.684], [-3.106, 1.794, -4.682], [-4.657, 4.483, -4.683], [-6.212, -3.586, -2.781], [-1.553, 4.483, -2.781], [-4.659, -0.897, -2.781], [-6.212, 1.793, -2.781], [-1.553, -0.897, -2.781], [-3.106, 1.793, -2.781], [-4.659, 4.483, -2.781], [-4.659, -2.69, -2.193], [-6.212, 0.0, -2.193], [-3.106, 0.0, -2.193], [-4.659, 2.69, -2.193], [0.0, 0.0, -2.193], [-1.553, 2.69, -2.193], [-3.106, 5.38, -2.193], [-4.659, -2.69, -0.294], [-6.212, 0.0, -0.294], [-3.106, 0.0, -0.294], [-4.659, 2.69, -0.294], [0.0, 0.0, -0.294], [-1.553, 2.69, -0.294], [-3.106, 5.38, -0.294], [-6.212, -3.586, 0.294], [-1.553, 4.483, 0.294], [-4.659, -0.897, 0.294], [-6.212, 1.793, 0.294], [-1.553, -0.897, 0.294], [-3.106, 1.793, 0.294], [-4.659, 4.483, 0.294], [-6.212, -3.586, 2.193], [-1.553, 4.483, 2.193], [-4.659, -0.897, 2.193], [-6.212, 1.793, 2.193], [-1.553, -0.897, 2.193], [-3.106, 1.793, 2.193], [-4.659, 4.483, 2.193], [-4.659, -2.69, 2.781], [-6.212, 0.0, 2.781], [-3.106, 0.0, 2.781], [-4.659, 2.69, 2.781], [0.0, 0.0, 2.781], [-1.553, 2.69, 2.781], [-3.106, 5.38, 2.781], [-4.657, -2.693, 4.684], [-6.215, 0.004, 4.683], [-3.11, 0.0, 4.684], [-4.66, 2.686, 4.683], [0.005, 0.001, 4.683], [-1.553, 2.69, 4.682], [-3.104, 5.383, 4.684], [-6.213, -3.587, 5.271], [-1.552, 4.482, 5.27], [-4.667, -0.898, 5.263], [-6.212, 1.794, 5.282], [-1.55, -0.889, 5.263], [-3.106, 1.795, 5.27], [-4.653, 4.478, 5.264], [-1.552, -0.872, 7.161], [-4.638, 4.471, 7.163], [-4.681, -0.908, 7.162], [-1.555, 4.482, 7.173], [-6.213, -3.583, 7.174], [-3.103, 1.794, 7.172], [-6.212, 1.794, 7.201], [-3.132, -0.006, 7.729], [-3.098, 5.407, 7.733], [-4.64, -2.709, 7.732], [-1.554, 2.691, 7.771], [-6.213, -5.364, 7.78], [-4.645, 2.684, 7.781], [-6.225, -0.008, 7.781], [-3.084, 5.471, 9.618], [-3.192, -0.028, 9.612], [-4.592, -2.75, 9.618], [-1.555, 2.69, 9.689], [-6.21, -5.336, 9.707], [-6.249, -0.018, 9.708], [-4.625, 2.669, 9.707], [-1.596, -0.81, 10.244], [-4.565, 4.481, 10.244], [-4.707, -0.973, 10.239], [-6.213, 1.795, 10.273], [-6.181, -3.526, 10.3], [-1.619, 4.482, 10.307], [-3.076, 1.735, 10.301], [-3.196, 4.37, 12.435], [-2.207, 0.473, 12.425], [-5.529, -2.098, 12.436], [-6.219, 1.806, 12.72], [-3.122, -1.752, 13.879], [-3.874, 2.243, 14.037], [-6.204, -4.414, 13.996], [-7.048, -0.434, 14.009], [-2.363, 6.747, 16.016], [-5.42, 4.013, 15.982], [-1.573, 2.668, 16.072], [-4.683, -0.041, 16.006], [-3.12, 4.481, 17.413], [-6.231, 1.776, 17.384], [-2.373, 0.409, 17.423], [-5.445, -2.287, 17.418], [-6.218, -4.465, 19.699], [-3.124, -1.778, 19.703], [-6.99, -0.436, 19.69], [-3.901, 2.26, 19.689], [-2.343, 6.717, 21.103], [-5.456, 4.026, 21.118], [-1.57, 2.694, 21.113], [-4.675, 0.001, 21.12], [-3.098, 4.546, 22.979], [-6.206, 1.854, 23.005], [-2.327, 0.483, 23.009], [-5.439, -2.188, 22.994], [-3.903, 2.232, 24.672], [-7.013, -0.451, 24.645], [-3.123, -1.798, 24.654], [-6.23, -4.492, 24.682], [-2.347, 6.726, 26.201], [-5.43, 4.052, 26.206], [-1.56, 2.719, 26.204], [-4.674, 0.015, 26.197], [-3.155, 4.441, 28.248], [-6.272, 1.671, 28.266], [-2.401, 0.36, 28.235], [-5.47, -2.304, 28.263], [-3.931, 2.189, 29.593], [-7.038, -0.556, 29.676], [-3.148, -1.862, 29.658], [-6.274, -4.574, 29.553]]}}], "run_times": ["structure search with the learned potential PET-MAD (177 atoms): 1,104 s on 16 vCPUs (AMD EPYC).", "r²SCAN relaxation in our DFT code (177 atoms): 209 s on 16 vCPUs (AMD EPYC).", "r²SCAN single point in our DFT code (177 atoms): 658 s on 16 vCPUs (AMD EPYC)."]}